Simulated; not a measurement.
{"formula": "MgZr2O5", "space_group": "Cmcm", "property": "orbital make-up of the electronic states", "method": {"name": "r²SCAN, with Löwdin's projections of the states", "program": "our DFT code", "known_error": "In our tests on 61 crystals, our DFT code and VASP agreed within 0.05 eV on a centre and 1 point on a share nine times in ten, but another choice of orbitals often changes a share by 10 to 60% of itself, and typically moves a centre by 0.1 eV, or by 0.3 for an early metal's d and 0.7 for a metal's p."}, "notes": ["Our DFT code projects the states on free atoms' orbitals, made orthogonal by Löwdin's method, and our own script averages over energy, so counts and shares are approximate.", "A shell's centre is the mean energy of the middle 80% of its filled states, over all its element's atoms, and its marks are the means around their 10% and 90% points. Its count includes its share of the bonds, so a formally empty shell has one too.", "What a shell has below the lowest energy that is counted, as in the 2s bands of N, O and F, is left out, so its count can be short.", "Energies are from the valence-band top, and states are counted down to −12 eV. A shell may have gaps between its marks, so its centre is a mean and needn't be a level. Weight in a distant band can pull a mark far out, and the centre too.", "The shares of the highest filled and the lowest empty state are means over any states that are degenerate with them. Those within 0.3 eV can differ, since a flatter band nearby can outweigh that state.", "The rest of the states lies in shells that aren't named, such as most elements' outer s, or in no orbital, as between the atoms. Most metals' empty p shells aren't projected on, so their neighbours' counts and shares take in part of that weight.", "The remaining notes are on the crystal's structure and ground state.", "The gap in r²SCAN is typically 20 to 30% too narrow, by our tests."], "structure": {"cell": {"a": 3.975, "b": 10.375, "c": 10.458}, "sites": [["Mg", "4c", 0, 0.185, 0.25], ["Zr", "8f", 0, 0.1369, 0.5691], ["O", "4c", 0, 0.769, 0.25], ["O", "8f", 0, 0.0486, 0.1138], ["O", "8f", 0, 0.3048, 0.069]], "relaxed_in": "r²SCAN", "starting_structure": "a calculated one from the Open Quantum Materials Database"}, "values": {"filled_shells": {"Zr 4d": {"electrons_per_atom": 1.8, "centre_eV": -2.73, "lower_mark_eV": -3.8, "upper_mark_eV": -1.1}, "O 2p": {"electrons_per_atom": 5.0, "centre_eV": -1.73, "lower_mark_eV": -3.5, "upper_mark_eV": -0.4}}, "shares_within_0.3_eV_of_the_valence_band_top_percent": {"O 2p": 96, "Zr 4d": 2, "the rest": 2}, "shares_within_0.3_eV_of_the_conduction_band_bottom_percent": {"Zr 4d": 91, "O 2p": 7, "the rest": 1}, "shares_of_the_highest_filled_state_percent": {"O 2p": 95, "Zr 4d": 3, "the rest": 2}, "shares_of_the_lowest_empty_state_percent": {"Zr 4d": 95, "O 2p": 4, "the rest": 1}}, "ground_state": {"method": "r²SCAN", "program": "our DFT code", "energy_above_hull_meV_per_atom": 54, "magnetic_order": "none"}, "run_times": {"this_property": ["Our DFT code, r²SCAN single point with density of states (16 atoms, 147 k-points, 1,350-point k-mesh for the density of states): 22 s on 16 vCPUs (AMD EPYC)."]}}